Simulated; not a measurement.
{"formula": "FeBO3", "space_group": "R-3c", "property": "surface energy and band edges", "of": {"face": "(1 0 -1 4)", "termination": "O, with FeBO at 0.80 Å beneath it as cut"}, "method": {"name": "r²SCAN+U (U = 2.5 eV on Fe) on a slab, with HSE06 for the band edges that are marked so", "program": "dft", "known_error": "Magnets with a gap are untested, and on ten faces of other crystals ionisation energies were on average 0.8 eV too low in r²SCAN and 0.4 eV off in HSE06, and up to 1.7 and 1.1 too low. No slab in those tests had a U."}, "notes": ["The slab was started in the crystal's magnetic order, and no other was tried at the face.", "The band edges are the crystal's own, and leave out the face's states in the gap.", "The moments are sizes, for each element's outermost atoms, however deep those lie. Each is within a sphere whose radius is about 0.4 of its atom's shortest bond, so a change in that bond at the face changes the value by that alone.", "The cut breaks 12.0 Fe–O (2.03 Å) bonds per nm², for the two new faces together.", "With a U, the d or f electrons at a face may have several states, and no other was sought.", "The slab is bare and stoichiometric. A learned potential (PET-OMat) chose its cut and starting positions, from which r²SCAN+U relaxed it, with its middle held. A reconstruction may have been missed.", "The remaining notes are on the crystal's structure and ground state.", "In our tests on oxides, the gap in r²SCAN with a U missed measured ones by 0.5 eV on average, and was about as often too wide as too narrow.", "r²SCAN+U can choose the wrong magnetic order, or give one to a crystal that really has none."], "values": {"surface_energy_J_per_m2": 0.87, "ionisation_energy_eV": 7.78, "electron_affinity_eV": 5.15, "ionisation_energy_hse06_eV": 8.58, "electron_affinity_hse06_eV": 4.91, "gap_at_face_eV": 2.11, "filled_surface_states_above_valence_top_eV": 0.52, "tensile_surface_stress_averaged_over_directions_N_per_m": 1.7, "outer_atoms_move_out_from_slab_middle_A": {"O": -0.05}, "moment_within_spheres_of_topmost_atoms_μB": {"Fe": 3.88}, "their_moment_within_spheres_in_the_crystal_μB": {"Fe": 4.05}}, "structure": {"cell": {"a": 4.633, "c": 14.535}, "sites": [["Fe", "6b", 0, 0, 0], ["B", "6a", 0, 0, 0.25], ["O", "18e", 0.2972, 0, 0.25]], "relaxed_in": "r²SCAN+U (U = 2.5 eV on Fe)", "starting_structure": "a measured one from the Crystallography Open Database", "slab": {"atoms": 60, "thickness_A": 16.2, "surface_cell": {"a": 4.63, "b": 7.22, "gamma": 90.0}}}, "ground_state": {"method": "r²SCAN+U", "program": "dft", "energy_above_hull_meV_per_atom": 0, "magnetic_order": "antiferromagnetic"}, "run_times": {"this_property": ["The learned potential PET-OMat, first guess at the structure, which DFT may not use (10 atoms): 10 s on 4 vCPUs (Intel Xeon).", "The learned potential PET-OMat, screening and relaxations of candidate slabs, 3 runs (at most 96 atoms): from 90 s (1 face) to 4.0 min (13 faces) on 16 vCPUs, summing to 7.0 min.", "r²SCAN+U relaxation in a fixed cell (40 atoms, 12 k-points, spin-polarised, cell with vacuum, 4 steps): 4 s on one H100 GPU.", "r²SCAN+U relaxation in a fixed cell, 5 runs (spin-polarised, cell with vacuum, 5 steps): from 19 s (30 atoms, 12 k-points) to 92 s (100 atoms, 6 k-points) on 16 vCPUs (AMD EPYC), summing to 3.6 min.", "r²SCAN+U single point (40 atoms, 15 k-points, spin-polarised, cell with vacuum): 3 s on one H100 GPU.", "r²SCAN+U single point, 2 runs (10 atoms, spin-polarised): 8 s (140 k-points) and 13 s (135 k-points) on 4 vCPUs (AMD EPYC).", "r²SCAN+U single point, 9 runs (spin-polarised): from 11 s (30 atoms, 9 k-points, cell with vacuum) to 67 s (100 atoms, 12 k-points, cell with vacuum) on 16 vCPUs (AMD EPYC), summing to 4.1 min.", "r²SCAN+U single point with band energies, 3 runs (spin-polarised, cell with vacuum): from 49 s (60 atoms, 15 k-points, bands at 29 k-points) to 2.7 min (100 atoms, 12 k-points, bands at 29 k-points) on 16 vCPUs (AMD EPYC), summing to 4.8 min.", "r²SCAN+U single point with band energies (10 atoms, 108 k-points, bands at 1 k-point, spin-polarised): 6 s on 4 vCPUs (AMD EPYC).", "HSE06 single point with band energies (10 atoms, 108 k-points, bands at 4 k-points, spin-polarised): 18 s on 16 vCPUs (AMD EPYC).", "HSE06 single point, 3 runs (spin-polarised, cell with vacuum): from 6.7 min (30 atoms, 9 k-points) to 46 min (60 atoms, 6 k-points) on 16 vCPUs (AMD EPYC), summing to 66 min.", "Together these used 23 vCPU-hours and 7 s of an H100.", "These runs were for 3 cuts of its faces together."]}}